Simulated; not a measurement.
{"formula": "AsTe", "space_group": "Fm-3m", "property": "plasma frequency and Fermi velocity", "method": {"name": "r²SCAN+rVV10", "program": "The DFT code and BoltzTraP2 26.3.1", "known_error": "In our tests on 28 metals, its plasma frequencies missed the measured ones by 13% in the median and were mostly too high, most of all in the magnets Fe and FeSn, at 1.7 and 2.6 times the measured."}, "notes": ["BoltzTraP2 interpolated the bands from 328 irreducible k-points. The sums over the Fermi surface are at 300 K, without spin–orbit coupling. The plasma frequency is Drude's, unscreened. All electrons are taken to have one mean free path λ, which isn't calculated. Correlations that make electrons heavier are left out.", "The remaining notes are on the crystal's structure and ground state.", "A real form can lie above another if it is made at high pressure or temperature. DFT can also misrank two forms, as r²SCAN puts rutile above anatase, and hcp Co above bcc."], "caution": "The crystal's structure or ground state is in some doubt; see the notes after the results.", "values": {"plasma_frequency_eV": 11.47, "rms_fermi_velocity_1e5_m_per_s": 16.5, "resistivity_times_mean_free_path_1e-16_ohm_m2": 6.24}, "structure": {"cell": {"a": 5.875}, "sites": [["As", "4a", 0, 0, 0], ["Te", "4b", 0.5, 0.5, 0.5]], "relaxed_in": "r²SCAN+rVV10", "starting_structure": "a calculated one from the Materials Project"}, "ground_state": {"method": "r²SCAN+rVV10", "program": "dft", "energy_above_hull_meV_per_atom": 125, "magnetic_order": "none"}, "notes_on_the_results": {"notes": ["The remaining notes are on the crystal's structure and ground state.", "Another structure of this formula, one built by analogy with a form of SbTe, in space group P-3m1, whose strongest bonds, judged by their lengths, form layers, lies 88 meV per atom below the crystal."]}, "run_times": {"this_property": ["r²SCAN+rVV10 single point with band energies, 5 runs (2 atoms, 1,024 k-points): from 6 s (bands at 56 k-points) to 7 s (bands at 328 k-points) on 4 vCPUs (Intel Xeon), summing to 32 s.", "BoltzTraP2, band interpolation and Boltzmann transport, 3 runs (2 atoms, 3 bands): from 7 s (56 irreducible k-points) to 7 s (328 irreducible k-points) on 4 vCPUs (AMD EPYC), summing to 21 s.", "Together these used 3.5 vCPU-minutes."]}}